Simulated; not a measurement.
{"subject": "A step of wet etching: the Si–C bond of SiF₃–CH₃, attacked in water by HF, with no further water molecules", "context": "The cluster is a free molecule that stands for one site of a low-k organosilicate, with no lattice to hold it. The etchant is met in dilute HF. Clusters and etchants are crossed systematically, so this needn't be a workable etch, and one step's rate isn't a film's etch rate.", "cluster_smiles": "F[Si:1](F)(F)[CH3:2]", "etchant_smiles": "[FH:3]", "numbered_atoms": "1 is the centre, 2 leaves it, and 3 or an atom like it attacks. Protons on N, O, S and halogens are free to move, so the names are of the starting forms.", "total_charge": 0, "method": {"search": "A learned potential (OrbMol-v2), with a correction for the solvent that we fitted to DFT, searched at random for the complexes, intermediates and saddles, with protons passing directly or by way of the other molecules. It kept only paths on which the named etchant breaks the named bond, though a water may bind the centre too, and which leave the cluster's other bonds whole. So an attack by another of the molecules, on another bond or on a capping group may be faster. Most of that search ran on a quicker network that we taught to copy the potential, which then refined the lowest. All structures are closed shells, so no path by way of radicals, or of the solid's own electrons and holes, was searched.", "structures_and_vibrations": "B3LYP-D4 in PySCF, in a C-PCM continuum of water with SMD's radii (but at least 2 Å for metals), then converged the lowest candidates, followed each saddle downhill to both its ends by relaxations in short steps, and gave the vibrations, by differences of its forces. Its basis is def2-SVP on H to F, and def2-TZVP on heavier atoms without the main groups' f functions, with diffuse functions on N, chalcogens and halogens. Every structure, vibration and energy here is from DFT or beyond. ", "energies": "Final energies are single points by PySCF, in the def2-TZVPD basis with density fitting, in SMD's continuum of water at 25 °C, with SMD18's radii for Br and I and at least 2 Å for each metal. Elements past Kr have def2's scalar-relativistic core potentials, and there is no other relativity, no spin–orbit coupling and no counterpoise correction. The second continuum is C-PCM, with 1.2 times the van der Waals radii (1.32 Å for H, and at least 2.4 Å for metals) and no surface tensions. The values in a vacuum are on the same structures. There most ions with two or more negative charges don't bind their last electrons, which only the basis holds in. CCSD(T) is a composite estimate of its basis limit in a vacuum, with ωB97M-V's solvation energy added: Hartree–Fock in quadruple zeta, MP2's correlation extrapolated from triple and quadruple zeta (both by PySCF), and Psi4's DLPNO-CCSD(T) less its local MP2 in triple zeta, with its normal cut-offs, but for a tight one on pairs and looser ones on triples. The bases are jun-cc-pV(n+d)Z for H, B to F and Al to Cl, cc-pwCVnZ for the d block, and aug-cc-pwCVnZ less its highest diffuse shell for the heavier p block, with core potentials from Cu on. The d block's outer cores and the heavier p block's d shells are correlated, and other cores are frozen. On 14 small reactions of ours, the local approximation was 0.014 eV (0.6% of their mean size) from canonical CCSD(T) on average, and at most 0.04 eV (3%), and bound every complex a little too weakly.", "charges_and_bond_orders": "Charges, Wiberg's bond orders (both in intrinsic atomic orbitals) and frontier levels are ωB97M-V's in SMD. Atoms are numbered by their lines in that point's own structure, and angles are in degrees.", "free_energies": "A free energy adds to each method's energy the zero-point and thermal terms of a rigid rotor and harmonic oscillator, with Grimme's free-rotor entropy for soft modes, at 1 mol/L. Each state is the lowest arrangement that was found for it, with no symmetry number or entropy of conformers, so values are for one bond. Changes of conformer and of hydrogen bonds, the moves of protons away from an intermediate's centre or within the reactants' and products' complexes, and a metal's uptake of water are all taken to be fast.", "barriers_and_rates": "The barrier is the largest rise in free energy along the path, from the separate reactants, their complex, or any intermediate that is reached before that rise's top. B3LYP-D4, with estimated thermal terms, judges which minima off the path are so reached. But where such a minimum seemed deep enough to raise the barrier, and its way in lay within about 30 kJ/mol of that top, ωB97M-V at 25 °C settles it for all methods. Every method's barrier is along the path that is lowest by ωB97M-V, which needn't be its own lowest. Rates are Eyring's, with no tunnelling or recrossing. The continuum is that of pure water at 25 °C at every temperature, which is a rough stand-in for a hot or concentrated bath, and its own entropy is counted in the energy. Bringing molecules together costs a gas's entropy here, so a barrier from the separate reactants probably grows too fast with temperature, by roughly 15 kJ/mol in 100 K, and these rates give no reliable activation energy."}, "known_errors": "These calculations missed their check against measurements, in every method. On 31 measured rates of molecules in water, ωB97M-V's barriers are 13 kJ/mol (17%) off on average, which is over a hundredfold in rate. It orders 49 of 53 clearly different pairs of molecules' rates rightly, but its differences are about as far off as the measured ones are large. Against 19 etch rates of Si, Ge and their compounds, each taken as one site's barrier, it's 27 kJ/mol (30%) off, and orders only 16 of 21 clear pairs rightly, so it doesn't predict selectivities. Its 22 activation energies are 30 kJ/mol (51%) too low on average. No molecule tested an oxidation, fluoride's attack on Si, or any bond of Si or Ge but Si–O, and nothing tested HfO₂, ZrO₂, a low-k film or any III–V compound but AlN. In our own tests, three new searches in place of the one, with an earlier and less thorough way of following them up, moved 102 barriers by 4 kJ/mol (6%) on average, 13 of them by over 10, and by at most 26. Converging and vibrating the structures again in a triple-zeta basis on every atom moved 21 smaller cases' barriers by 1.2 kJ/mol (1.4%) on average, and by at most 4. The forces leave out the grid's response. Adding it, on a finer grid, moved 34 structures' free energies by 0.3 kJ/mol on average (0.4% of a typical barrier), and by at most 3.", "separate_reactants": {"about": "The zero of every level is the cluster alone at 1 mol/L, and the etchant together with its waters at 1 mol/L, each in the continuum.", "cluster": {"centre": "Si2", "centre's_charge": 2.04, "centre's_neighbours": [{"atoms": "Si2–C1", "group": "CH₃, which leaves", "length_ang": 1.815, "bond_order": 0.85, "charge": -0.97}, {"atoms": "Si2–F3", "group": "F", "length_ang": 1.599, "bond_order": 0.65, "charge": -0.57, "hydrogen_bonds_accepted": 0, "angle_from_the_leaving_atom": 113}, {"atoms": "Si2–F4", "group": "F", "length_ang": 1.599, "bond_order": 0.65, "charge": -0.57, "hydrogen_bonds_accepted": 0, "angle_from_the_leaving_atom": 113}, {"atoms": "Si2–F5", "group": "F", "length_ang": 1.599, "bond_order": 0.65, "charge": -0.57, "hydrogen_bonds_accepted": 0, "angle_from_the_leaving_atom": 113}], "highest_filled_eV": -12.514, "lowest_empty_eV": 0.85}, "etchant_with_its_waters": {"molecules": "HF", "highest_filled_eV": -14.328}}, "mechanism": "direct: no adduct of the new group was found to lie on the path", "lowest_path_found": [{"point": "the reactants' complex", "molecules": "SiCH₃F₃ + HF", "free_energy_at_25_C_kJ_per_mol": {"ωB97M-V": 21.3, "PBE0-D3(BJ)": 20.2, "r²SCAN-D4": 19.7, "LC-ωPBE-D3(BJ)": 22.9, "CCSD(T)": 21.3, "ωB97M-V in C-PCM": 21.7}, "energy_without_thermal_terms_by_ωB97M-V_kJ_per_mol": -7.1, "centre": "Si2", "centre's_charge": 2.04, "centre's_neighbours": [{"atoms": "Si2–C5", "group": "CH₃, which leaves", "length_ang": 1.811, "bond_order": 0.86, "charge": -0.97}, {"atoms": "Si2–F1", "group": "F", "length_ang": 1.596, "bond_order": 0.66, "charge": -0.57, "hydrogen_bonds_accepted": 0, "angle_from_the_leaving_atom": 114}, {"atoms": "Si2–F3", "group": "F", "length_ang": 1.596, "bond_order": 0.66, "charge": -0.57, "hydrogen_bonds_accepted": 0, "angle_from_the_leaving_atom": 114}, {"atoms": "Si2–F4", "group": "F", "length_ang": 1.612, "bond_order": 0.62, "charge": -0.55, "hydrogen_bonds_accepted": 1, "angle_from_the_leaving_atom": 113}], "imaginary_modes_counted_as_real_per_cm": ["30i", "18i"]}, {"point": "saddle 1", "what": "Between the two ends of its descents, Si2–F6 forms, Si2–C5 breaks and H10 moves from F6 to C5.", "unstable_mode_per_cm": "892i", "that_mode_mostly_changes": ["F6–H10", "C5–H10"], "free_energy_at_25_C_kJ_per_mol": {"ωB97M-V": 168.4, "PBE0-D3(BJ)": 163.3, "r²SCAN-D4": 150.3, "LC-ωPBE-D3(BJ)": 165.3, "CCSD(T)": 182.8, "ωB97M-V in C-PCM": 177.4}, "energy_without_thermal_terms_by_ωB97M-V_kJ_per_mol": 139.4, "centre": "Si2", "centre's_charge": 2.06, "centre's_neighbours": [{"atoms": "Si2–C5", "group": "CH₄, which leaves", "length_ang": 1.943, "bond_order": 0.56, "charge": -0.94}, {"atoms": "Si2–F1", "group": "F", "length_ang": 1.605, "bond_order": 0.65, "charge": -0.57, "hydrogen_bonds_accepted": 0, "angle_from_the_leaving_atom": 121}, {"atoms": "Si2–F3", "group": "F", "length_ang": 1.605, "bond_order": 0.65, "charge": -0.57, "hydrogen_bonds_accepted": 0, "angle_from_the_leaving_atom": 121}, {"atoms": "Si2–F4", "group": "F", "length_ang": 1.636, "bond_order": 0.58, "charge": -0.61, "hydrogen_bonds_accepted": 0, "angle_from_the_leaving_atom": 93}, {"atoms": "Si2–F6", "group": "F", "length_ang": 1.864, "bond_order": 0.35, "charge": -0.57, "hydrogen_bonds_accepted": 1, "angle_from_the_leaving_atom": 80}], "other_changing_bonds": [{"atoms": "C5–H10", "length_ang": 1.3, "bond_order": 0.42}, {"atoms": "F6–H10", "length_ang": 1.305, "bond_order": 0.25}]}, {"point": "the products' complex", "molecules": "SiF₄ + CH₄", "free_energy_at_25_C_kJ_per_mol": {"ωB97M-V": -71.5, "PBE0-D3(BJ)": -65.6, "r²SCAN-D4": -80.8, "LC-ωPBE-D3(BJ)": -63.9, "CCSD(T)": -77.3, "ωB97M-V in C-PCM": -74.7}, "energy_without_thermal_terms_by_ωB97M-V_kJ_per_mol": -100.6, "centre": "Si2", "centre's_charge": 2.22, "centre's_neighbours": [{"atoms": "Si2–C5", "group": "CH₄, which leaves", "length_ang": 3.655, "bond_order": 0, "charge": -0.68}, {"atoms": "Si2–F1", "group": "F", "length_ang": 1.571, "bond_order": 0.68, "charge": -0.56, "hydrogen_bonds_accepted": 0}, {"atoms": "Si2–F3", "group": "F", "length_ang": 1.573, "bond_order": 0.69, "charge": -0.56, "hydrogen_bonds_accepted": 0}, {"atoms": "Si2–F4", "group": "F", "length_ang": 1.571, "bond_order": 0.68, "charge": -0.56, "hydrogen_bonds_accepted": 0}, {"atoms": "Si2–F6", "group": "F", "length_ang": 1.571, "bond_order": 0.68, "charge": -0.56, "hydrogen_bonds_accepted": 0}]}], "barrier": {"at_25_C_kJ_per_mol": {"ωB97M-V": 168.4, "PBE0-D3(BJ)": 163.3, "r²SCAN-D4": 150.3, "LC-ωPBE-D3(BJ)": 165.3, "CCSD(T)": 182.8, "ωB97M-V in C-PCM": 177.4}, "range_over_the_methods_kJ_per_mol": 32.5, "that_range_as_percent_of_ωB97M-V's_barrier": 19, "by_ωB97M-V_it_runs": "from the separate reactants to saddle 1", "its_parts_by_ωB97M-V_kJ_per_mol": {"energy_in_a_vacuum": 164.8, "the_continuum": -25.3, "zero_point_energy": -3.3, "thermal_enthalpy": -3.7, "minus_T_times_entropy": 35.9}, "the_same_rise_by_the_structures'_B3LYP-D4_kJ_per_mol": 182.8}, "rates": [{"celsius": 25, "barrier_by_ωB97M-V_kJ_per_mol": 168.4, "log10_of_the_rate_per_second_with_1_mol_per_L_of_etchant": {"ωB97M-V": -16.7, "PBE0-D3(BJ)": -15.8, "r²SCAN-D4": -13.5, "LC-ωPBE-D3(BJ)": -16.2, "CCSD(T)": -19.2, "ωB97M-V in C-PCM": -18.3}, "log10_of_the_dilute_rate_constant_from_the_separate_reactants_by_ωB97M-V_L_per_mol_s": -16.7}, {"celsius": 80, "barrier_by_ωB97M-V_kJ_per_mol": 175.0, "log10_of_the_rate_per_second_with_1_mol_per_L_of_etchant": {"ωB97M-V": -13.0, "PBE0-D3(BJ)": -12.3, "r²SCAN-D4": -10.4, "LC-ωPBE-D3(BJ)": -12.6, "CCSD(T)": -15.2, "ωB97M-V in C-PCM": -14.4}}], "net_reaction": {"about": "That bond's reaction with the neutral reagent, between separate molecules in the continuum with no explicit water, each at 1 mol/L but for water, which is pure. Against eight measured equilibria, ωB97M-V's net reactions are 28 kJ/mol (109%) too favourable for the four in which HF replaces a borate's OH, and 6 (47%) off on average for the rest. Against the NBS tables (Wagman et al., J. Phys. Chem. Ref. Data 11, Suppl. 2, 1982), ωB97M-V in SMD hydrates a lone HF 14 kJ/mol (43%) too weakly, and a water 4 kJ/mol (16%) too strongly, which by itself makes the side with HF too high.", "smiles": "C[Si](F)(F)F + F >> C + F[Si](F)(F)F", "free_energy_at_25_C_kJ_per_mol": {"ωB97M-V": -93.1, "PBE0-D3(BJ)": -87.0, "r²SCAN-D4": -101.4, "LC-ωPBE-D3(BJ)": -85.7, "CCSD(T)": -99.3, "ωB97M-V in C-PCM": -100.1}, "energy_without_thermal_terms_by_ωB97M-V_kJ_per_mol": -92.0}, "starts_in_the_search": 20536, "series": ["Si–CH₃, with OH or F on the centre, in which what changes is the number of F groups on the centre", "SiF₃ bound to an organic group, in which what changes is the group that leaves", "SiF₃ bound to a bridging C, in which what changes is the group that leaves", "SiF₃–CH₃ with each etchant"], "structures_ang": {"the separate cluster": ["C -0.373 -0.771 -0.523", "Si 0.302 0.623 0.422", "F 0.434 0.323 1.987", "F 1.766 1.061 -0.048", "F -0.587 1.948 0.321", "H 0.281 -1.651 -0.417", "H -0.444 -0.506 -1.590", "H -1.378 -1.027 -0.152"], "the reactants' complex": ["F -1.968 0.353 -0.356", "Si -0.527 0.079 0.271", "F -0.781 -0.814 1.569", "F 0.190 -0.918 -0.773", "C 0.441 1.578 0.582", "F 0.404 -3.405 -1.799", "H -0.092 2.227 1.295", "H 1.422 1.312 1.005", "H 0.593 2.131 -0.359", "H 0.319 -2.543 -1.434"], "saddle 1": ["F -0.789 2.056 0.151", "Si -0.800 0.454 0.045", "F -2.097 -0.199 -0.639", "F -1.273 0.189 1.588", "C 0.828 -0.582 0.273", "F -0.074 0.635 -1.663", "H 1.657 -0.808 -0.459", "H 0.468 -1.584 0.545", "H 1.360 -0.067 1.085", "H 0.721 -0.093 -0.926"], "the products' complex": ["F -1.929 0.431 -0.286", "Si -1.064 1.318 0.680", "F -1.959 2.477 1.253", "F -0.530 0.442 1.869", "C 1.067 -1.321 -0.681", "F 0.143 1.944 -0.107", "H 0.275 -1.764 -0.059", "H 1.696 -2.123 -1.093", "H 1.686 -0.650 -0.068", "H 0.613 -0.753 -1.507"]}, "run_times": ["search by a learned potential (OrbMol-v2) plus a model of solvation (10 atoms): 931 s on 16 vCPUs (AMD EPYC).", "convergence of saddles, with the descents to their ends, by B3LYP-D4 in C-PCM water, in PySCF (10 atoms): 149 s on 4 vCPUs (AMD EPYC).", "relaxation of the lowest candidates by B3LYP-D4 in C-PCM water, in PySCF, 6 runs (2 to 10 atoms): 12 to 154 s each on 4 vCPUs (AMD EPYC, Intel Xeon).", "vibrations by B3LYP-D4 in C-PCM water, in PySCF, 7 runs (2 to 10 atoms): 7 to 244 s each on 4 vCPUs (AMD EPYC).", "search by a learned potential (OrbMol-v2) plus a model of solvation, 4 runs (2 to 8 atoms): 11 to 22 s each on 4 vCPUs (AMD EPYC, Intel Xeon).", "def2-TZVPD single points in PySCF, in four functionals in SMD water, and in ωB97M-V also in C-PCM and a vacuum, 7 runs (2 to 10 atoms): 11 to 168 s each on 4 vCPUs (AMD EPYC, Intel Xeon)."]}